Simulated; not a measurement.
{"formula": "Sr2Cu3AuSn4", "space_group": "P-4m2", "property": "Bader charges", "method": {"name": "r²SCAN, with Bader's analysis of the density", "program": "our DFT code", "known_error": "In our tests on over 100 crystals, our DFT code's and VASP's mean charges of an element differed by 0.01 e in the median, and by about 0.3 e at most, in perchlorates, where our DFT code's match a calculation with all the electrons."}, "notes": ["Sites are numbered by element in the order of the structure's list, and are given only where an element's atoms differ by 0.05 e or more.", "A Bader charge is not an oxidation state: in a salt it's usually smaller, and in an alloy it also counts how the atoms share the space.", "Our own script averages the atoms' charges, and gives any maximum of the density on a bond between two like atoms of a non-metal or metalloid to those atoms.", "Electrons between the atoms, as in an electride, count as an atom's unless the density has a maximum there.", "The values leave out spin–orbit coupling.", "The remaining notes are on the crystal's structure and ground state.", "r²SCAN puts grey tin, the reference for Sn, about 0.1 eV per atom too far below white tin, the metal (against the real difference in Mehl et al., arXiv:2010.07168). So a metal's formation energy can be about 0.1 eV too high for each Sn atom, as our fit to measured intermetallics also finds, with a wide scatter. That changes its energy above the hull only where elemental Sn is a competing phase."], "values": {"mean_charges_e": {"Sr": 1.4, "Cu": -0.39, "Au": -1.0, "Sn": -0.16}, "charges_of_unlike_sites_e": {"Cu1": -0.23, "Cu2": -0.47, "Sn1": -0.19, "Sn2": -0.19, "Sn3": -0.12}, "mean_basin_volumes_Å3": {"Sr": 19.6, "Cu": 18.6, "Au": 26.5, "Sn": 26.6}}, "structure": {"cell": {"a": 4.579, "c": 10.873}, "sites": [["Sr", "2g", 0, 0.5, 0.2436], ["Cu", "1a", 0, 0, 0], ["Cu", "2g", 0, 0.5, 0.629], ["Au", "1b", 0.5, 0.5, 0], ["Sn", "1c", 0.5, 0.5, 0.5], ["Sn", "1d", 0, 0, 0.5], ["Sn", "2g", 0, 0.5, 0.8667]], "relaxed_in": "r²SCAN", "starting_structure": "a calculated one from the Alexandria database"}, "ground_state": {"method": "r²SCAN", "program": "our DFT code", "energy_above_hull_meV_per_atom": 30, "magnetic_order": "none"}, "run_times": {"this_property": ["Our DFT code, r²SCAN single point with Bader charges (10 atoms, 384 k-points): 52 s on 4 vCPUs (Intel Xeon)."]}}